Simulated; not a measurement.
{"formula": "RbH", "space_group": "Fm-3m", "property": "relaxed structure and ground state", "method": {"name": "rVV10", "program": "VASP 6.6.1", "in_general": "The crystal is relaxed with density functional theory in VASP, a plane-wave PAW code, using rVV10, a nonlocal van der Waals functional, with spin. DFT starts from a learned potential's guess (PET-MAD or PET-OMat) where that lies near the starting structure, and from the starting structure too where the guess goes far. A few collinear magnetic orders are tried wherever a moment survives, and the relaxation keeps the starting symmetry unless such an order lowers it. All this is at 0 K, for perfectly ordered crystals, without zero-point energy, spin–orbit coupling or a Hubbard U. VASP gives the energies, forces and stresses, and our own optimiser moves the atoms and the cell, with the stress corrected for the finite cutoff."}, "structure": {"cell": {"a": 5.929}, "sites": [["Rb", "4a", 0, 0, 0], ["H", "4b", 0.5, 0.5, 0.5]], "relaxed_in": "rVV10", "starting_structure": "a measured one, of the deuterated compound, from the Crystallography Open Database", "before_relaxation": {"space_group": "Fm-3m", "cell": {"a": 6.026}, "sites": [["Rb", "4a", 0, 0, 0], ["H", "4b", 0.5, 0.5, 0.5]]}}, "values": {"volume_Å3_per_atom": 26.05, "density_g_per_cm3": 2.76, "formation_energy_eV_per_atom": -0.251, "band_gap_eV": 2.71, "least_direct_gap_eV": 2.71, "magnetic_order": "none"}, "measured": ["Measured at 298 K: a = 6.026 Å (Fahlquist et al., Journal of the American Chemical Society, 2011; COD 4106785). That crystal had deuterium in place of hydrogen. The relaxed volume is 4.8% smaller."], "notes_on_the_results": {"notes": ["Relaxed RbH: space group Fm-3m, 2 atoms in the primitive cell, 26.05 Å³ per atom, 2.76 g/cm³", "Neighbours: Rb has 6 H at 2.96 Å [RbH₆ octahedron]. H has 6 Rb at 2.96 Å.", "Formation energy: −0.251 eV per atom, from bcc Rb (space group Im-3m) and H₂ molecules.", "Magnetism: no moments survive from a start with parallel spins.", "Band gap (rVV10): 2.71 eV, direct, at L."]}, "run_times": {"this_calculation": ["VASP, rVV10 single point (2 atoms, 5×5×5 k-mesh, spin-polarised, light settings): 14 s on 16 vCPUs (Intel Xeon).", "The learned potential PET-OMat, finite-difference Hessian to precondition DFT's relaxation, 2 runs (2 atoms): 8 s each on 4 vCPUs (Intel Xeon).", "VASP, rVV10 relaxation, 2 runs (2 atoms): 25 s (7×7×7 k-mesh, 3 steps) and 38 s (5×5×5 k-mesh, 4 steps) on 16 vCPUs (AMD EPYC).", "VASP, rVV10 single point with band energies (2 atoms, 6×6×6 k-mesh, bands at 50 k-points): 19 s on 16 vCPUs (AMD EPYC).", "Together these used 27 vCPU-minutes."]}}